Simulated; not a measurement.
{"formula": "Y3Fe2Ni4", "space_group": "C2/m", "property": "orbital make-up of the electronic states", "method": {"name": "r²SCAN, with Löwdin's projections of the states", "program": "our DFT code", "known_error": "In our tests on 61 crystals, our DFT code and VASP agreed within 0.05 eV on a centre and 1 point on a share nine times in ten, but another choice of orbitals often changes a share by 10 to 60% of itself, and typically moves a centre by 0.1 eV, or by 0.3 for an early metal's d and 0.7 for a metal's p."}, "notes": ["Our DFT code projects the states on free atoms' orbitals, made orthogonal by Löwdin's method, and our own script averages over energy, so counts and shares are approximate.", "A shell's centre is the mean energy of the middle 80% of its filled states, over all its element's atoms, and its marks are the means around their 10% and 90% points. Its count includes its share of the bonds, so a formally empty shell has one too.", "Energies are from the Fermi level, and states are counted down to −12 eV, or −17 for Y 4d. A shell may have gaps between its marks, so its centre is a mean and needn't be a level. Weight in a distant band can pull a mark far out, and the centre too.", "Densities of states are of both spins, and are converged to about 5%, except beside narrow peaks and in dips. Those at the Fermi level are averaged over about 0.1 eV, so beside a steep edge they take in its tail.", "The rest of the states lies in shells that aren't named, such as most elements' outer s, or in no orbital, as between the atoms. Most metals' empty p shells aren't projected on, so their neighbours' counts and shares take in part of that weight.", "The d shell of Y is wide enough to take in part of the neighbours' states, so its weight in the filled states and at the Fermi level can be too high.", "The remaining notes are on the crystal's structure and ground state.", "r²SCAN puts the magnetic metals Cr, Fe and Co too low in energy beside many of their compounds, so one that has been made can seem unstable, most of all where that element is among its competing phases.", "r²SCAN can give a metal moments that are too large, or that the real one lacks, and can choose the wrong order."], "values": {"filled_shells": {"Y 4d": {"electrons_per_atom": 2.2, "centre_eV": -2.17, "lower_mark_eV": -4.3, "upper_mark_eV": -0.3}, "Fe 3d": {"electrons_per_atom": 6.7, "centre_eV": -2.89, "lower_mark_eV": -4.3, "upper_mark_eV": -0.7}, "Ni 3d": {"electrons_per_atom": 8.8, "centre_eV": -2.15, "lower_mark_eV": -3.5, "upper_mark_eV": -1.1}}, "states_at_the_fermi_level_per_eV_per_atom": 0.66, "mean_states_per_eV_per_atom_in_ranges_from_the_fermi_level": {"−1.5 to 0 eV": 0.99, "−0.3 to 0 eV": 0.78, "0 to 0.3 eV": 0.69, "0 to 1.5 eV": 0.91}, "shares_at_the_fermi_level_percent": {"Y 4d": 30, "Fe 3d": 26, "Ni 3d": 22, "the rest": 22}, "states_at_the_fermi_level_per_eV_per_atom_of_its_element": {"Y 4d": 0.6, "Fe 3d": 0.77, "Ni 3d": 0.33}}, "structure": {"cell": {"a": 9.804, "b": 3.993, "c": 8.09, "beta": 98.78}, "sites": [["Y", "2a", 0, 0, 0], ["Y", "4i", 0.3748, 0, 0.6223], ["Fe", "4i", 0.3259, 0, 0.2164], ["Ni", "4i", 0.0891, 0, 0.6411], ["Ni", "4i", 0.2637, 0, 0.9165]], "relaxed_in": "r²SCAN", "starting_structure": "a calculated one from the Alexandria database"}, "ground_state": {"method": "r²SCAN", "program": "our DFT code", "energy_above_hull_meV_per_atom": 42, "magnetic_order": "antiferromagnetic"}, "notes_on_the_results": {"notes": ["Within 1.5 eV of the Fermi level the density of states, per eV and atom and averaged over about 0.1 eV, is highest (1.95) at the lower end of that range. Within 1.5 eV of the Fermi level it is lowest (0.65) at +0.45 eV."]}, "run_times": {"this_property": ["Our DFT code, r²SCAN single point with density of states (18 atoms, 324 k-points, 2,312-point k-mesh for the density of states, spin-polarised): 6.2 min on 16 vCPUs (AMD EPYC)."]}}